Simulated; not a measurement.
{"formula": "ScRh4Sn2", "space_group": "R-3m", "property": "electric field gradients and quadrupole couplings", "method": {"name": "r²SCAN", "program": "dft", "known_error": "In our tests on 74 crystals, 83 quadrupole couplings of various elements lay typically 10% from the measured ones, and within 25% four times in five, though small ones can be far off."}, "notes": ["The gradients are for atoms at rest. Vzz is the tensor's principal value of largest size. A coupling is the size of eQVzz/h, for the isotope's tabulated quadrupole moment Q (Stone, IAEA, INDC(NDS)-0833, 2021). A site's number counts its element's sites in the structure's order.", "Spin–orbit coupling is left out, which can move the gradients at and beside Sn. In our tests it moved some heavy elements' by next to nothing, and Bi's in Bi₂Se₃ by over half."], "caution": "Some of these results are doubtful; see the notes after them.", "values": {"sites": {"Sc": {"Vzz_1e21_V_per_m2": -0.01}, "Rh1": {"Vzz_1e21_V_per_m2": 1.14, "asymmetry": 0.0}, "Rh2": {"Vzz_1e21_V_per_m2": -1.31, "asymmetry": 0.0}, "Sn": {"Vzz_1e21_V_per_m2": 1.71, "asymmetry": 0.0}}}, "structure": {"cell": {"a": 4.399, "c": 21.653}, "sites": [["Sc", "3a", 0, 0, 0], ["Rh", "6c", 0, 0, 0.1243], ["Rh", "6c", 0, 0, 0.375], ["Sn", "6c", 0, 0, 0.2453]], "relaxed_in": "r²SCAN", "starting_structure": "a calculated one from the Alexandria database"}, "ground_state": {"method": "r²SCAN", "program": "dft", "energy_above_hull_meV_per_atom": 61, "magnetic_order": "none"}, "notes_on_the_results": {"notes": ["At Rh1, Rh2 and Sn, a coarser mesh of k-points may change the gradient by up to a quarter, or by 0.04 × 10²¹ V/m² where it is small.", "At Sc the asymmetry comes out as 0.00, with Vzz along c (towards a neighbouring Rh), and 45Sc's coupling and highest NQR line as 0.036 and 0.008 MHz. Only Vzz is given as a value, and it shows only that the gradient is near zero, since in a metal so small a one may be mostly the k-mesh's noise."]}, "run_times": {"this_property": ["r²SCAN single point with electric field gradients (7 atoms, 4,000 k-points): 22 s on 16 vCPUs (Intel Xeon).", "r²SCAN single point with electric field gradients (7 atoms, 1,728 k-points): 37 s on 4 vCPUs (Intel Xeon).", "Together these used 8.3 vCPU-minutes."]}}